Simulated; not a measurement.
{"formula": "LaGaBiSb", "space_group": "C222_1", "property": "band gap", "method": {"name": "HSE06, without phonons or spin–orbit coupling, but for the values that name the coupling", "program": "dft", "known_error": "In our tests HSE06 closed several narrow gaps, of up to 0.3 eV, and an optical one of 0.75 eV. A zero can also be false where the real crystal has a lower symmetry."}, "structure": {"cell": {"a": 4.422, "b": 23.191, "c": 4.463}, "sites": [["La", "4b", 0, 0.1336, 0.25], ["Ga", "4a", 0.1483, 0, 0], ["Bi", "4b", 0, 0.7505, 0.25], ["Sb", "4b", 0, 0.4135, 0.25]], "relaxed_in": "r²SCAN+rVV10", "starting_structure": "a calculated one, made by putting other elements into a structure from the Materials Project or the Crystallography Open Database and relaxing it with the learned potential PET-OMat"}, "values": {"band_gap_eV": 0.0, "band_gap_with_spin_orbit_eV": 0.0}, "ground_state": {"method": "r²SCAN+rVV10", "program": "dft", "energy_above_hull_meV_per_atom": 14, "band_gap_eV": 0.0, "band_gap_with_spin_orbit_eV": 0.0, "magnetic_order": "none"}, "notes_on_the_results": {"notes": ["The valence and conduction bands overlap, by at least 0.40 eV.", "When HSE06 is made self-consistent with spin–orbit coupling, any gap is still under 0.05 eV.", "The remaining notes are on the crystal's structure and ground state.", "Spin–orbit coupling takes the ground state's density of states at the Fermi level from 0.17 to 0.13 per eV per atom."]}, "run_times": {"this_property": ["HSE06 single point with band energies (8 atoms, 72 k-points, bands at 12 k-points): 38 s on 16 vCPUs (AMD EPYC).", "HSE06+SOC single point with band energies (8 atoms, 72 k-points, bands at 5 k-points): 3.0 min on 32 vCPUs (AMD EPYC).", "Together these used 1.8 vCPU-hours."]}}